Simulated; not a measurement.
{"material": "amorphous Si₆₇Sr₂₀Al₁₃ oxide", "family": "silicate glasses and oxynitrides", "design": {"base": "Si", "second": "Al", "second_percent": 13, "third": "Sr", "third_percent": 20, "fourth": null, "fourth_percent": 0, "nitrogen": 0}, "nominal_atomic_percent": {"Al": 4.75, "O": 63.44, "Si": 24.5, "Sr": 7.31}, "method": "One cell of this glass, which learned potentials quenched from the melt and DFT then relaxed. One cell's values scatter about the glass's. Springs kept the hot anions from pairing. So fast a quench leaves more disorder than a real glass has, and the composition may really crystallise or unmix. VASP then calculated the cells in r²SCAN+rVV10 at one k-point, without spin. A cell counts as relaxed if no force is over 0.15 eV/Å. A learned potential proposes how the ions follow a strain or a field, and directions in which it slides are pinned. That can leave one cell's modulus a fifth too high. The moduli are Voigt's averages, an upper bound. Neighbours are counted within 1.32 times the cation's usual distance to its three nearest anions, and their means are over the cations. The mean bond length averages each kind of bond's median. The formation energy is from the elements' crystals and molecules, whose runs had their own cutoff and k-meshes, with no correction. The electrons' responses are plain r²SCAN's. The spectrum is of independent electrons on a finer mesh, with the empty bands raised by HSE06's shift. Tauc's line is fitted where α is 30,000 to 200,000 per cm, and no gap is given where it ends well below the cells' lowest transitions. The index is at 633 nm, from ε∞ in a finite field, with that spectrum's dispersion.", "check_against_measurements": {"summary": "Against measurements on dense films and bulk glasses of oxides and oxynitrides, this method's mean error, and its root-mean-square error in a change, were: density 1% low and 5% (45 cases); Young's modulus 18% low and 21% (29 cases); index 1% high and 3% (34 cases); dielectric constant κ 3% low and 37% (76 cases); Tauc gap 13% low and 23% (31 cases, and 1 with no value). Over amorphous materials of all sorts, they were 1% high and 2% for 50 bond lengths, and 1% high and 13% for 53 coordination numbers. No formation energy or thermal conductivity was compared.", "properties": {"density": {"bar": "met", "least_change_taken_as_resolved": "12%"}, "Young's modulus": {"bar": "missed, with an error in a change of 21% (23% among films), against a bar of 11% and 64% for predicting no change", "least_change_taken_as_resolved": "26%"}, "refractive index": {"bar": "missed, with an error in a change of 4.1% among films, against a bar of 3.5% and 19% for predicting no change", "least_change_taken_as_resolved": "7%"}, "dielectric constant κ": {"bar": "missed, with an error in a change of 37% (45% among films), against a bar of 15% and 90% for predicting no change", "least_change_taken_as_resolved": "57%"}, "Tauc gap": {"bar": "missed, with an error in a change of 23%, against a bar of 9% and 39% for predicting no change", "least_change_taken_as_resolved": "26%"}, "mean bond length": {"bar": "missed, with an error in a change of 2.7% among films, against a bar of 2% and 22% for predicting no change", "least_change_taken_as_resolved": "4%"}, "mean coordination number": {"bar": "missed, with an error in a change of 13% (15% among films), against a bar of 10% and 69% for predicting no change", "least_change_taken_as_resolved": "17%"}}}, "atoms_in_the_cell": {"Al": 6, "O": 64, "Si": 24, "Sr": 7}, "density_g_per_cm3": 2.935, "youngs_modulus_gpa": 79.935, "mean_coordination": 4.568, "mean_bond_length_angstrom": 1.94, "formation_energy_ev_per_atom": -3.114, "static_dielectric_constant": 6.613, "refractive_index": 1.568, "tauc_gap_ev": 6.67, "bulk_modulus_gpa": 51.463, "shear_modulus_gpa": 32.203, "electronic_dielectric_constant": 2.425, "hse06_gap_between_levels_at_gamma_ev": 5.69, "failures": [], "structure_from_the_learned_potential": {"cubic_cell_side_angstrom": 11.259, "positions_angstrom": {"Al": [[4.327, 11.02, 1.45], [9.344, 2.2, 5.127], [7.0, 6.984, 2.901], [8.086, 10.905, 6.354], [7.801, 5.237, 8.216], [5.561, 3.657, 7.277]], "O": [[7.607, 9.619, 5.191], [5.672, 4.563, 0.445], [6.947, 5.455, 3.825], [2.413, 4.112, 8.989], [5.639, 7.922, 3.508], [6.994, 6.729, 1.184], [9.04, 5.125, 1.343], [1.049, 4.911, 2.161], [7.671, 5.336, 10.252], [4.628, 0.207, 9.022], [3.118, 3.17, 2.082], [11.117, 3.644, 8.722], [4.126, 4.176, 6.472], [8.011, 1.082, 5.399], [1.987, 7.786, 6.036], [9.638, 1.778, 9.676], [3.86, 0.716, 2.885], [9.531, 10.767, 7.274], [8.797, 3.888, 4.818], [11.242, 11.217, 2.514], [1.606, 3.252, 6.717], [3.717, 9.699, 5.703], [8.499, 0.738, 0.48], [0.273, 8.567, 2.393], [7.169, 0.836, 9.32], [9.565, 9.434, 9.544], [5.121, 6.793, 10.374], [9.323, 1.943, 3.089], [0.572, 2.267, 2.107], [6.503, 10.756, 7.191], [3.261, 0.178, 0.099], [0.518, 9.804, 8.097], [4.819, 8.325, 8.281], [9.954, 2.252, 6.907], [3.3, 5.082, 11.151], [1.142, 5.75, 7.525], [2.113, 5.228, 5.136], [4.268, 6.657, 1.686], [3.003, 2.632, 4.6], [5.834, 4.133, 8.972], [3.051, 7.965, 3.698], [8.306, 3.556, 8.524], [10.002, 9.802, 4.254], [6.899, 4.609, 6.516], [8.417, 7.972, 3.211], [3.911, 2.486, 10.281], [6.714, 6.64, 8.099], [7.848, 10.619, 2.83], [8.403, 6.522, 5.563], [7.333, 2.825, 10.979], [2.073, 0.767, 9.138], [1.568, 3.159, 0.056], [5.647, 1.912, 7.268], [10.986, 6.473, 5.52], [8.136, 9.523, 0.557], [9.134, 7.297, 10.96], [6.036, 0.049, 1.092], [7.038, 8.553, 9.754], [5.446, 2.618, 3.521], [9.43, 5.728, 7.741], [1.329, 9.906, 4.501], [4.172, 9.335, 1.763], [9.798, 8.224, 7.133], [11.079, 1.586, 4.711]], "Si": [[8.48, 9.456, 3.82], [9.695, 6.739, 6.549], [3.461, 0.944, 9.937], [9.721, 2.865, 8.36], [4.64, 5.868, 0.34], [10.844, 1.453, 3.118], [2.788, 3.819, 5.682], [6.546, 4.121, 10.402], [10.218, 9.513, 8.035], [8.257, 6.105, 0.382], [5.894, 7.556, 9.163], [1.29, 6.321, 6.013], [1.18, 4.196, 8.0], [8.465, 8.699, 10.482], [7.75, 5.045, 5.176], [2.848, 3.713, 10.463], [2.561, 8.903, 4.921], [5.993, 0.645, 8.212], [8.153, 1.549, 10.367], [0.121, 9.784, 3.349], [4.267, 8.003, 2.614], [7.558, 10.852, 1.241], [3.904, 2.329, 3.218], [1.556, 3.526, 1.705]], "Sr": [[10.676, 6.41, 2.742], [0.64, 0.741, 6.782], [5.86, 8.081, 6.099], [2.891, 9.546, 8.141], [7.515, 3.375, 2.377], [5.707, 0.454, 4.741], [0.501, 0.77, 11.191]]}}, "structure_relaxed_by_dft": {"cubic_cell_side_angstrom": 11.184, "positions_angstrom": {"Al": [[4.265, 10.942, 1.425], [9.292, 2.194, 5.083], [6.966, 6.943, 2.87], [8.04, 10.837, 6.32], [7.748, 5.164, 8.172], [5.501, 3.613, 7.224]], "O": [[7.586, 9.531, 5.182], [5.632, 4.507, 0.464], [6.872, 5.424, 3.794], [2.446, 4.085, 8.877], [5.636, 7.929, 3.463], [6.958, 6.678, 1.158], [8.997, 5.071, 1.349], [1.073, 4.894, 2.12], [7.634, 5.266, 10.183], [4.586, 0.164, 8.979], [3.103, 3.118, 2.004], [11.051, 3.628, 8.692], [4.087, 4.147, 6.398], [7.948, 1.091, 5.375], [1.978, 7.796, 6.03], [9.6, 1.729, 9.606], [3.798, 0.681, 2.869], [9.483, 10.727, 7.238], [8.762, 3.89, 4.771], [11.175, 11.129, 2.458], [1.556, 3.259, 6.636], [3.726, 9.71, 5.697], [8.465, 0.69, 0.477], [0.335, 8.473, 2.425], [7.125, 0.791, 9.259], [9.503, 9.45, 9.54], [5.104, 6.764, 10.337], [9.24, 1.914, 3.053], [0.548, 2.258, 2.043], [6.458, 10.642, 7.143], [3.193, 0.177, 0.085], [0.527, 9.747, 8.086], [4.776, 8.237, 8.207], [9.919, 2.248, 6.842], [3.274, 5.066, 11.066], [1.124, 5.75, 7.488], [2.088, 5.251, 5.082], [4.241, 6.581, 1.727], [2.933, 2.633, 4.528], [5.782, 4.097, 8.909], [3.062, 7.947, 3.718], [8.235, 3.481, 8.48], [9.961, 9.75, 4.235], [6.844, 4.546, 6.47], [8.399, 7.906, 3.18], [3.923, 2.474, 10.215], [6.691, 6.577, 8.058], [7.776, 10.55, 2.844], [8.305, 6.509, 5.544], [7.285, 2.77, 10.924], [2.05, 0.823, 9.035], [1.544, 3.143, 11.182], [5.574, 1.869, 7.225], [10.897, 6.496, 5.487], [8.048, 9.413, 0.609], [9.091, 7.241, 10.855], [5.975, 0.06, 1.086], [6.994, 8.529, 9.67], [5.395, 2.584, 3.499], [9.376, 5.633, 7.669], [1.346, 9.911, 4.489], [4.108, 9.251, 1.69], [9.689, 8.174, 7.17], [11.02, 1.582, 4.652]], "Si": [[8.442, 9.386, 3.805], [9.605, 6.712, 6.528], [3.427, 0.949, 9.861], [9.672, 2.832, 8.303], [4.618, 5.824, 0.362], [10.768, 1.439, 3.063], [2.74, 3.822, 5.608], [6.495, 4.062, 10.339], [10.149, 9.481, 8.026], [8.228, 6.046, 0.368], [5.86, 7.502, 9.104], [1.273, 6.334, 5.982], [1.168, 4.186, 7.943], [8.406, 8.652, 10.428], [7.686, 5.018, 5.14], [2.844, 3.698, 10.363], [2.569, 8.906, 4.922], [5.942, 0.601, 8.163], [8.114, 1.509, 10.295], [0.153, 9.726, 3.331], [4.243, 7.961, 2.599], [7.494, 10.771, 1.253], [3.855, 2.299, 3.174], [1.543, 3.503, 1.643]], "Sr": [[10.615, 6.336, 2.751], [0.688, 0.732, 6.705], [5.838, 8.028, 6.061], [2.868, 9.461, 8.168], [7.438, 3.333, 2.356], [5.643, 0.43, 4.73], [0.463, 0.74, 11.065]]}}, "run_times": ["melt and quench on the learned potential PET-MAD-S 1.6 (with VASP's single points, to correct its pressure), 6 runs (96 to 101 atoms): 5,973 to 8,801 s each on 4 vCPUs (AMD EPYC).", "r²SCAN+rVV10 relaxation in VASP, 6 runs (96 to 101 atoms): 318 to 722 s each on 16 vCPUs (AMD EPYC, Intel Xeon).", "r²SCAN response to a field in VASP, 4 runs (96 to 101 atoms): 1,584 to 2,069 s each on 16 vCPUs (AMD EPYC).", "r²SCAN response to a field in VASP (again, by damped steps, as the Born charges had missed their sum rule), 2 runs (96 atoms): 2,447 to 2,453 s each on 16 vCPUs (AMD EPYC).", "r²SCAN+rVV10 force constants in VASP, 4 runs (96 to 101 atoms): 578 to 661 s each on 16 vCPUs (AMD EPYC, Intel Xeon).", "r²SCAN+rVV10 elastic constants in VASP, 5 runs (96 to 101 atoms): 639 to 1,268 s each on 16 vCPUs (AMD EPYC, Intel Xeon).", "HSE06 levels in VASP, 4 runs (96 to 101 atoms): 165 to 235 s each on 16 vCPUs (AMD EPYC, Intel Xeon).", "r²SCAN optical spectrum in VASP, 4 runs (96 to 101 atoms): 678 to 702 s each on 16 vCPUs (AMD EPYC).", "r²SCAN+rVV10 elastic constants in VASP, with no result: 1,467 s on 16 vCPUs (AMD EPYC)."]}